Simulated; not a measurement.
{"formula": "Ba2AgAu3Sb4", "space_group": "P-4m2", "property": "Bader charges", "method": {"name": "r²SCAN+rVV10, with Bader's analysis of the density", "program": "our DFT code", "known_error": "In our tests on over 100 crystals, our DFT code's and VASP's mean charges of an element differed by 0.01 e in the median, and by about 0.3 e at most, in perchlorates, where our DFT code's match a calculation with all the electrons."}, "notes": ["Sites are numbered by element in the order of the structure's list, and are given only where an element's atoms differ by 0.05 e or more.", "A Bader charge is not an oxidation state: in a salt it's usually smaller, and in an alloy it also counts how the atoms share the space.", "Our own script averages the atoms' charges, and gives any maximum of the density on a bond between two like atoms of a non-metal or metalloid to those atoms.", "Electrons between the atoms, as in an electride, count as an atom's unless the density has a maximum there.", "The values leave out spin–orbit coupling."], "structure": {"cell": {"a": 4.862, "c": 11.194}, "sites": [["Ba", "2g", 0, 0.5, 0.243], ["Ag", "1a", 0, 0, 0], ["Au", "1b", 0.5, 0.5, 0], ["Au", "2g", 0, 0.5, 0.6291], ["Sb", "1c", 0.5, 0.5, 0.5], ["Sb", "1d", 0, 0, 0.5], ["Sb", "2g", 0, 0.5, 0.8702]], "relaxed_in": "r²SCAN+rVV10", "starting_structure": "a calculated one from the Alexandria database"}, "values": {"mean_charges_e": {"Ba": 1.34, "Ag": -0.14, "Au": -0.76, "Sb": -0.06}, "charges_of_unlike_sites_e": {"Au1": -0.66, "Au2": -0.81, "Sb1": 0.07, "Sb2": 0.07, "Sb3": -0.2}, "mean_basin_volumes_Å3": {"Ba": 27.1, "Ag": 21.7, "Au": 26.4, "Sb": 27.4}}, "ground_state": {"method": "r²SCAN+rVV10", "program": "our DFT code", "energy_above_hull_meV_per_atom": 4, "magnetic_order": "none"}, "run_times": {"this_property": ["Our DFT code, r²SCAN+rVV10 single point with Bader charges (10 atoms, 300 k-points): 56 s on 4 vCPUs (AMD EPYC)."]}}